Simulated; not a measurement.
{"formula": "Ti2Ni2GaSb", "space_group": "I-42d", "property": "surface energy and band edges", "of": {"face": "(0 0 1)", "terminations": ["Ti, with GaSb at 0.09 Å beneath it as cut", "2 Ni, with Ti at 1.35 Å beneath it as cut"]}, "method": {"name": "r²SCAN on a slab, with HSE06 for the band edges that are marked so", "program": "dft", "known_error": "In our tests on ten faces, ionisation energies were on average 0.4 eV off in HSE06 and 0.8 in r²SCAN, and up to 1.1 and 1.7 too low (MgO), and seven faces' affinities 0.3 and 0.4 eV off on average, and up to 0.9 and 1.2; the surface energy is untested."}, "notes": ["The slab has no spin, so any moment that Ni would take up at the face is left out.", "The band edges given are the crystal's own.", "The surface stress is rough: in our test on one face of a metal, it went from 0.8 to 1.9 N/m with the mesh and the thickness.", "The slab's two sides differ, so its energy and stress are their means, and any pair of numbers is in the order of the terminations.", "The slab is bare and stoichiometric. A learned potential (PET-OMat) chose its cut and starting positions, from which r²SCAN relaxed it, with its middle held. A reconstruction may have been missed.", "The values leave out spin–orbit coupling.", "The remaining notes are on the crystal's structure and ground state.", "In an intermetallic compound, boride, carbide or silicide of a transition metal, the gap in r²SCAN can be too wide as well as too narrow."], "caution": "Some of these results are doubtful; see the notes after them.", "values": {"mean_surface_energy_J_per_m2": 2.17, "ionisation_energy_eV": [4.51, 4.56], "electron_affinity_eV": [3.88, 3.93], "ionisation_energy_hse06_eV": [4.65, 4.48], "electron_affinity_hse06_eV": [3.94, 3.77], "work_function_eV": [3.95, 4.0], "mean_tensile_surface_stress_averaged_over_directions_N_per_m": 2.1, "outer_atoms_move_out_from_slab_middle_A": [{"Ti": -0.1}, {"Ni": -0.14}]}, "structure": {"cell": {"a": 5.783, "c": 11.537}, "sites": [["Ti", "8c", 0, 0, 0.2422], ["Ni", "8d", 0.2453, 0.25, 0.125], ["Ga", "4a", 0, 0, 0], ["Sb", "4b", 0, 0, 0.5]], "relaxed_in": "r²SCAN", "starting_structure": "a calculated one from the Open Quantum Materials Database", "slab": {"atoms": 36, "thickness_A": 17.3, "surface_cell": {"a": 5.78, "b": 5.78, "gamma": 90.0}}}, "ground_state": {"method": "r²SCAN", "program": "dft", "energy_above_hull_meV_per_atom": 0, "magnetic_order": "none"}, "notes_on_the_results": {"notes": ["The slab has no gap, because its faces have states of their own or charge passes between them. Moments or a larger reconstruction could open a gap and lower the energy.", "HSE06 was run on a mesh that is coarse for a slab with no gap, so its band edges are less sure.", "The cut breaks 12.0 Ti–Ni (2.44 to 2.57 Å), 6.0 Ni–Ga (2.49 Å), 6.0 Ni–Sb (2.52 Å), 6.0 Ti–Ga (2.79 Å) and 6.0 Ti–Sb (2.97 Å) bonds per nm², for the two new faces together.", "Another cut of this face gives 2.17 J/m²."]}, "run_times": {"this_property": ["The learned potential PET-OMat, first guess at the structure, which DFT may not use (12 atoms): 8 s on 4 vCPUs (Intel Xeon).", "The learned potential PET-OMat, screening and relaxations of candidate slabs, 3 runs (at most 128 atoms): from 39 s (1 face) to 6.3 min (13 faces) on 16 vCPUs, summing to 7.7 min.", "r²SCAN single point, 21 runs: from 16 s (48 atoms, 6 k-points, cell with vacuum) to 3.9 min (72 atoms, 56 k-points, cell with vacuum) on 16 vCPUs, summing to 23 min.", "r²SCAN single point, 7 runs: from 27 s (12 atoms, 150 k-points) to 79 s (24 atoms, 105 k-points) on 4 vCPUs (Intel Xeon), summing to 5.1 min.", "r²SCAN relaxation in a fixed cell, 13 runs (cell with vacuum): from 13 s (24 atoms, 16 k-points, 4 steps) to 2.7 min (72 atoms, 30 k-points, 4 steps) on 16 vCPUs, summing to 13 min.", "r²SCAN single point with band energies, 3 runs (cell with vacuum): from 60 s (36 atoms, 20 k-points, bands at 29 k-points) to 4.3 min (72 atoms, 56 k-points, bands at 16 k-points) on 16 vCPUs (AMD EPYC), summing to 7.7 min.", "r²SCAN single point with band energies, 2 runs (12 atoms, bands at 1 k-point): 8 s (75 k-points) and 11 s (5×5×5 k-mesh) on 4 vCPUs (Intel Xeon).", "HSE06 single point with band energies (12 atoms, 75 k-points, bands at 2 k-points): 30 s on 16 vCPUs (AMD EPYC).", "HSE06 single point, 5 runs (cell with vacuum): from 70 s (24 atoms, 9 k-points) to 4.4 min (48 atoms, 9 k-points) on 16 vCPUs, summing to 13 min.", "Together these used 18 vCPU-hours.", "These runs were for 5 cuts of its faces together."]}}